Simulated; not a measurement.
{"formula": "Ba4AgTe3", "space_group": "Pmmm", "property": "plasma frequency and Fermi velocity", "method": {"name": "r²SCAN+rVV10", "program": "The DFT code and BoltzTraP2 26.3.1", "known_error": "In our tests on 28 metals, its plasma frequencies missed the measured ones by 13% in the median and were mostly too high, most of all in the magnets Fe and FeSn, at 1.7 and 2.6 times the measured."}, "notes": ["BoltzTraP2 interpolated the bands from 462 irreducible k-points. The sums over the Fermi surface are at 300 K, without spin–orbit coupling. The plasma frequency is Drude's, unscreened. All electrons are taken to have one mean free path λ, which isn't calculated. Correlations that make electrons heavier are left out."], "structure": {"cell": {"a": 4.898, "b": 6.956, "c": 9.96}, "sites": [["Ag", "1a", 0, 0, 0], ["Ba", "1e", 0, 0.5, 0], ["Ba", "1g", 0, 0.5, 0.5], ["Ba", "2s", 0.5, 0, 0.2522], ["Te", "1c", 0, 0, 0.5], ["Te", "2t", 0.5, 0.5, 0.2491]], "relaxed_in": "r²SCAN+rVV10", "starting_structure": "a calculated one from the Open Quantum Materials Database"}, "values": {"plasma_frequency_eV": 1.71, "rms_fermi_velocity_1e5_m_per_s": 2.56, "resistivity_times_mean_free_path_1e-16_ohm_m2": 45.9, "lowest_plasma_frequency_eV": 1.43, "highest_plasma_frequency_eV": 2.17, "resistivity_times_mean_free_path_along_best_axis_1e-16_ohm_m2": 29.1, "resistivity_times_mean_free_path_along_worst_axis_1e-16_ohm_m2": 70.0}, "ground_state": {"method": "r²SCAN+rVV10", "program": "dft", "energy_above_hull_meV_per_atom": 97, "magnetic_order": "none"}, "notes_on_the_results": {"notes": ["The plasma frequency is 2.17 eV along a, 1.44 along c and 1.43 along b, with a root mean square of 1.71. On their own k-mesh, these sums have 0.73 states per eV and atom at the Fermi level.", "The resistivity times λ is 29.1 × 10⁻¹⁶ Ω m² along a, 59.9 along b and 70.0 along c, with a harmonic mean of 45.9.", "The remaining notes are on the crystal's structure and ground state.", "The crystal's relaxation began in space group Pm with 8 atoms in the primitive cell, and ended within 0.03 Å of the higher symmetry of space group Pmmm."]}, "run_times": {"this_property": ["r²SCAN+rVV10 single point with band energies, 5 runs (8 atoms, 140 k-points): from 18 s (bands at 462 k-points) to 58 s (bands at 320 k-points) on 16 vCPUs, summing to 3.2 min.", "BoltzTraP2, band interpolation and Boltzmann transport, 3 runs (8 atoms, 3 bands): from 2 s (64 irreducible k-points) to 3 s (462 irreducible k-points) on 4 vCPUs (AMD EPYC), summing to 7 s.", "Together these used 51 vCPU-minutes."]}}